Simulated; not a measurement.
{"formula": "La2AgAuZn4", "space_group": "Amm2", "property": "Bader charges", "method": {"name": "r²SCAN, with Bader's analysis of the density", "program": "our DFT code", "known_error": "In our tests on over 100 crystals, our DFT code's and VASP's mean charges of an element differed by 0.01 e in the median, and by about 0.3 e at most, in perchlorates, where our DFT code's match a calculation with all the electrons."}, "notes": ["Sites are numbered by element in the order of the structure's list, and are given only where an element's atoms differ by 0.05 e or more.", "A Bader charge is not an oxidation state: in a salt it's usually smaller, and in an alloy it also counts how the atoms share the space.", "Our own script averages the atoms' charges, and gives any maximum of the density on a bond between two like atoms of a non-metal or metalloid to those atoms.", "Electrons between the atoms, as in an electride, count as an atom's unless the density has a maximum there.", "The values leave out spin–orbit coupling."], "structure": {"cell": {"a": 6.847, "b": 4.705, "c": 10.269}, "sites": [["La", "2a", 0, 0, 0], ["La", "2b", 0.5, 0, 0.1919], ["Ag", "2a", 0, 0, 0.2984], ["Au", "2b", 0.5, 0, 0.8939], ["Zn", "4c", 0.185, 0, 0.7164], ["Zn", "4c", 0.3145, 0, 0.4761]], "relaxed_in": "r²SCAN", "starting_structure": "a calculated one from the Open Quantum Materials Database"}, "values": {"mean_charges_e": {"La": 1.44, "Ag": -0.79, "Au": -1.23, "Zn": -0.22}, "charges_of_unlike_sites_e": {"Zn1": -0.25, "Zn2": -0.18}, "mean_basin_volumes_Å3": {"La": 22.5, "Ag": 22.8, "Au": 25.9, "Zn": 17.9}}, "ground_state": {"method": "r²SCAN", "program": "our DFT code", "energy_above_hull_meV_per_atom": 34, "magnetic_order": "none"}, "run_times": {"this_property": ["Our DFT code, r²SCAN single point with Bader charges (8 atoms, 576 k-points): 54 s on 4 vCPUs (AMD EPYC)."]}}